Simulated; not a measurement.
{"formula": "CaCdSn", "space_group": "P-62m", "property": "Seebeck coefficient against doping and temperature", "of": {"carriers": "electrons"}, "method": {"name": "Boltzmann equation at a constant relaxation time, on HSE06's bands with spin–orbit coupling, as our own script fitted them to its levels and r²SCAN's", "program": "The DFT code and BoltzTraP2 26.3.1", "known_error": "In our tests on five undoped semimetals at 300 K, it had the wrong sign in two, and missed the measured coefficients by 8 to 79 μV/K, while it gave another, Fe₂VAl, a false gap of about 1 eV. In later tests with the DFT code on ScAs and WSi₂, whose bands overlap by over 1 eV, it had the right signs, and missed their small coefficients by up to 7 μV/K. Our only test on a doped crystal whose bands overlap by over 0.1 eV in r²SCAN was Cu₃SbSe₄, which is really a semiconductor, and there it missed measured coefficients by up to 370 μV/K."}, "notes": ["BoltzTraP2 interpolated the bands from 617 k-points that symmetry leaves distinct, and misses further points near the edges by about 2 meV.", "Each mass is that of one parabolic band with as many electrons and the same conductivity or Seebeck coefficient. Those are of the electrons alone, and count the undoped crystal's own among them.", "The values without an axis are for grains of all orientations side by side.", "While one sign of carrier conducts, the coefficient depends on how the relaxation time changes with energy, and not on its length. The second set of values has scattering in proportion to the density of states, which in doped crystals missed measurements by more, nearly always falling short, and sometimes had the wrong sign. Among undoped semimetals it had the measured sign in CoSi, NbP, NbAs, TaAs and ScAs, but on r²SCAN's bands not in Fe₂VAl.", "Doping only moves the Fermi level in the static crystal's bands, which is crude at 10²¹ per cm³. Phonon drag and polarons are left out, and whether the crystal can be so doped or so heated isn't calculated.", "The remaining notes are on the crystal's structure and ground state.", "A real form can lie above another if it is made at high pressure or temperature. DFT can also misrank two forms, as r²SCAN puts rutile above anatase, and hcp Co above bcc."], "caution": "Some of these results are doubtful; see the notes after them.", "values": {"net_doping_per_cm3": [1e+18, 1e+19, 1e+20, 1e+21], "seebeck_coefficient_microvolt_per_K": {"300 K": [-78, -78, -76, -31], "600 K": [-90, -92, -98, -59], "900 K": [-87, -89, -100, -79]}, "seebeck_coefficient_with_scattering_by_density_of_states_microvolt_per_K": {"300 K": [51, 48, 14, -11], "600 K": [30, 30, 24, -25], "900 K": [15, 15, 14, -24]}, "seebeck_coefficient_by_axis_microvolt_per_K": {"a": {"300 K": [-100, -99, -88, -24], "600 K": [-114, -115, -113, -48], "900 K": [-108, -110, -115, -66]}, "c": {"300 K": [-25, -26, -35, -54], "600 K": [-35, -37, -55, -92], "900 K": [-41, -43, -65, -112]}}, "conductivity_over_relaxation_time_1e18_per_ohm_m_s": {"300 K": [28, 28, 36, 100], "600 K": [31, 31, 38, 100], "900 K": [36, 36, 41, 100]}, "conductivity_over_relaxation_time_by_axis_1e18_per_ohm_m_s": {"a": {"300 K": [30, 31, 42, 120], "600 K": [32, 33, 42, 120], "900 K": [37, 37, 44, 110]}, "c": {"300 K": [24, 24, 26, 71], "600 K": [27, 28, 30, 78], "900 K": [34, 34, 36, 84]}}, "undoped_seebeck_coefficient_microvolt_per_K": {"300 K": -78, "600 K": -90, "900 K": -87}, "undoped_seebeck_coefficient_with_scattering_by_density_of_states_microvolt_per_K": {"300 K": 51, "600 K": 30, "900 K": 15}, "undoped_seebeck_coefficient_by_axis_microvolt_per_K": {"a": {"300 K": -100, "600 K": -114, "900 K": -108}, "c": {"300 K": -25, "600 K": -34, "900 K": -40}}, "undoped_conductivity_over_relaxation_time_1e18_per_ohm_m_s": {"300 K": 28, "600 K": 30, "900 K": 36}, "undoped_conductivity_over_relaxation_time_by_axis_1e18_per_ohm_m_s": {"a": {"300 K": 30, "600 K": 32, "900 K": 37}, "c": {"300 K": 24, "600 K": 27, "900 K": 33}}, "undoped_carriers_of_each_sign_per_cm3": {"300 K": 1.2e+20, "600 K": 1.5e+20, "900 K": 1.9e+20}, "fermi_level_above_the_conduction_band_bottom_eV": {"300 K": [0.05, 0.05, 0.07, 0.24], "600 K": [0.02, 0.03, 0.05, 0.23], "900 K": [0.0, 0.0, 0.03, 0.22]}, "conductivity_mass_in_electron_masses": {"300 K": [0.23, 0.23, 0.23, 0.28], "600 K": [0.25, 0.25, 0.25, 0.29], "900 K": [0.27, 0.27, 0.27, 0.31]}, "seebeck_mass_in_electron_masses": {"300 K": [1.7, 1.7, 1.7, 1.2], "600 K": [1.5, 1.5, 1.4, 1.2], "900 K": [1.3, 1.3, 1.3, 1.1]}, "highest_power_factor_over_relaxation_time_1e10_W_per_m_K2_s": {"300 K": 21, "600 K": 45, "900 K": 68}, "doping_at_that_power_factor_per_cm3": {"300 K": 1e+20, "600 K": 4e+20, "900 K": 6e+20}, "seebeck_coefficient_at_that_power_factor_microvolt_per_K": {"300 K": -73, "600 K": -89, "900 K": -95}, "with_a_coefficient_of_at_least_100_microvolt_per_K": {"highest_power_factor_over_relaxation_time_1e10_W_per_m_K2_s": {"900 K": 66}, "doping_at_that_power_factor_per_cm3": {"900 K": 5e+20}, "seebeck_coefficient_at_that_power_factor_microvolt_per_K": {"900 K": -100}}, "overlap_of_these_bands_eV": 0.27}, "structure": {"cell": {"a": 7.664, "c": 4.686}, "sites": [["Ca", "3f", 0.4251, 0, 0], ["Cd", "3g", 0.7478, 0, 0.5], ["Sn", "1a", 0, 0, 0], ["Sn", "2d", "1/3", "2/3", 0.5]], "relaxed_in": "r²SCAN", "starting_structure": "a calculated one from the Materials Project"}, "ground_state": {"method": "r²SCAN", "program": "dft", "energy_above_hull_meV_per_atom": 14, "magnetic_order": "none"}, "notes_on_the_results": {"notes": ["The bands are r²SCAN's, corrected by a fit to HSE06's own levels at 51 k-points. Near the edges the fit misses a point that is left out of it by about 10 meV, on average.", "The bands have an overlap of 0.27 eV, against an overlap of 0.27 eV in r²SCAN with spin–orbit coupling. A narrow gap or an overlap can change much with the method, and these results with it.", "Within 0.3 eV of their bottom, the conduction bands have minima at K (2 valleys), at a point near k = (0.2, 0.2, 0.43) (12 valleys, in one spin–orbit branch, 0.02 eV higher), at a point near k = (0.2, 0.2, 0.43) (6 valleys, in one spin–orbit branch, 0.03 eV higher), at a point near k = (0.15, 0, 0) (one valley, in one spin–orbit branch, 0.24 eV higher) and further off at other points. Here k is in the reciprocal axes of the conventional cell. Valleys with a barrier of under 15 meV between them count as one. Where the coupling parts the spins, a valley that is named for a point may lie beside it.", "If the real crystal has a gap, even HSE06 may leave it too narrow or closed, since the structure was relaxed without one, which can move the bonds that set it.", "The undoped crystal's own electrons and holes change the coefficient by 10 μV/K or more up to 10²⁰ per cm³ at 300 K, up to 10²⁰ at 600 K and up to 10²¹ at 900 K, and the second set's often at heavier doping and lower temperature too. Those values hang on the overlap, and on giving electrons and holes the same relaxation time.", "The undoped values hang on the overlap, and the coefficient above all on the assumption that electrons and holes have the same relaxation time. At 300, 600 and 900 K the two sets disagree even in its sign, so the bands alone don't settle it.", "The highest power factor is sought among the dopings of 10¹⁷ to 10²¹ per cm³ that give the coefficient the carriers' own sign, and leave the Fermi level within 0.5 eV of the overlap. At 300, 600 and 900 K its coefficient is under 100 μV/K in size, so the carriers' own conduction of heat would leave a poor thermoelectric.", "The remaining notes are on the crystal's structure and ground state.", "The crystal lies 14 meV per atom above another structure of this formula, one built by analogy with a form of CaHgSn, in space group P6_3mc."]}, "run_times": {"this_property": ["r²SCAN+SOC single point with band energies, 12 runs (9 atoms, 324 k-points): from 24 s (bands at 12 k-points) to 62 s (bands at 81 k-points) on 16 vCPUs (AMD EPYC), summing to 8.4 min.", "Gaussian-process model of a hybrid's correction to the bands, 4 runs: 2 to 3 s each on 4 vCPUs (AMD EPYC), summing to 10 s.", "HSE06+SOC single point with band energies, 6 runs (9 atoms, 36 k-points, light settings): from 80 s to 2.5 min (both of those: bands at 6 k-points) on 32 vCPUs (AMD EPYC), summing to 12 min.", "BoltzTraP2, band interpolation and Boltzmann transport (9 atoms, 16 bands, 617 irreducible k-points): 21 s on 4 vCPUs (AMD EPYC).", "BoltzTraP2, band interpolation and search for valleys (9 atoms, 16 bands, 617 irreducible k-points): 14 s on 4 vCPUs (AMD EPYC).", "Together these used 8.9 vCPU-hours."]}}